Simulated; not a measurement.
{"formula": "NbCr2", "space_group": "Fd-3m", "property": "the elastic constants, and the bulk, shear and Young's moduli", "method": {"name": "small strains, starting from the crystal as relaxed in vdW-DF3-opt2", "program": "VASP 6.6.1", "run_in": "vdW-DF3-opt2", "as_run": ["VASP strained the relaxed crystal, in vdW-DF3-opt2."], "in_general": "The cell is strained slightly along each independent direction, its atoms are relaxed, and the elastic constants are read from the stresses, in the ground state's own method and magnetic order. The moduli are Hill's means for a dense polycrystal at 0 K. They say how a perfect crystal gives at first, and nothing of when it yields or breaks. Our DFT code, VASP or ABINIT gives the forces and stresses, and our own scripts fit the constants to them. Outside our DFT code they also relax the atoms, and they correct VASP's stress for its cutoff."}, "notes": ["VASP strained the relaxed crystal, in vdW-DF3-opt2."], "values": {"bulk_modulus_in_GPa": 241, "shear_modulus_in_GPa": 59, "Young's_modulus_in_GPa": 163}, "structure": {"origin_choice": 2, "cell": {"a": 6.899}, "sites": [["Nb", "8a", 0.125, 0.125, 0.125], ["Cr", "16d", 0.5, 0.5, 0.5]], "relaxed_in": "vdW-DF3-opt2", "starting_structure": "a measured one from the Crystallography Open Database"}, "notes_on_the_results": {"notes": ["Elastic constants in GPa (atoms relaxed under strains of about 2%): C₁₁ = 309, C₁₂ = 207, C₄₄ = 64.8.", "A polycrystal, by Hill's mean: bulk modulus 241 GPa, shear modulus 58.9 GPa, Young's modulus 163 GPa, Poisson's ratio 0.39."]}, "run_times": {"this_calculation": ["The learned potential PET-OMat, finite-difference Hessian to precondition DFT's relaxation, 2 runs (6 atoms): 9 s each on 4 vCPUs (AMD EPYC).", "VASP, vdW-DF3-opt2 relaxation in a fixed cell for the elastic constants, 2 runs (6 atoms, 14×14×14 k-mesh, 3 steps): 9.8 to 14 min each on 16 vCPUs.", "Together these used 6.4 vCPU-hours."]}}